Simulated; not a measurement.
{"title": "Ligand exchange on a hydrogen-ended face, on Si(100)-(2×1), with one H on each dimer atom: RuCp₂ binds at Si–H and loses Cp as CpH", "sort": "ligand exchange on a hydrogen-ended face", "process": "Steps of this sort occur in a precursor's half-cycle of atomic layer deposition. These molecules and this surface are one of many combinations that were calculated for comparison, and need not be a working process.", "equation": "Si–H* + RuCp₂ → Si–Ru(C₅H₅)* + CpH", "notation": "A star marks what is bound to the surface. Cp is cyclopentadienyl.", "surface": "Si(100)-(2×1), with one H on each dimer atom", "molecules": ["RuCp₂, bis(cyclopentadienyl)ruthenium", "CpH, cyclopentadiene"], "series": [{"series": "on several surfaces: RuCp₂ binds at X–H and loses Cp as CpH", "what_changes": "the surface", "here": "Si(100)-(2×1), with one H on each dimer atom"}, {"series": "on Si(100)-(2×1), with one H on each dimer atom: M(C₅H₅)₂ binds at Si–H and loses Cp as CpH", "what_changes": "the central atom M", "here": "Ru"}, {"series": "on Si(100)-(2×1), with one H on each dimer atom: RuL₂ binds at Si–H and loses L as HL", "what_changes": "the ligand L", "here": "Cp"}], "method": {"slab": "The slab was cut from the bulk crystal, with 7 atomic layers and an H-capped back. The lowest 2 layers and their H are held. The cell has r²SCAN+rVV10's own lattice constants. This is the flat monohydride, whereas a wafer that was last cleaned in HF is rougher and richer in H. For this record DFT relaxed all but the 32 held atoms of the slab's 80 (Si₅₆H₂₄), in a periodic cell of 10.87 by 10.87 Å at 90° (1.18 nm²) that is 27.5 Å high.", "dft": "Plane-wave PAW DFT in our DFT code, with a cutoff of 510 eV (around which the plane waves fade out), a 2×2 mesh of k-points shifted from Γ by 0.5 and 0.5 of a step, Gaussian smearing of 0.01 eV and a dipole correction. Each gas is one molecule in a box, at the same cutoff. Structures were converged on r²SCAN+rVV10's own forces, to 0.03 eV/Å unless a doubt says otherwise, by our optimiser, in which a learned potential only chooses the next point. Each energy is then a single point with a search for lower electronic states, magnetic ones included. The values in HSE06-D3(BJ), rev-vdW-DF2, RPBE and ωB97M-V are such single points on r²SCAN+rVV10's structures, and not those methods' own minima or saddles. RPBE has no dispersion term, so can put a state that dispersion binds, as it does a large adsorbed molecule, far too high.", "search": "Paths were searched with the potential PET-MAD (PET-MAD-S 1.6, learned from r²SCAN without spin), with D3(BJ) added. From 2 choices of reacting atoms it relaxed 208 poses with the bonds half made, tried to climb from 20 of them to saddles, and drove the bonds from 20 other starts, and found 36 paths, repeats included. A second learned potential made 136 further searches for saddles and relaxed 200 poses of the adsorbed gas. 9 of the lowest paths were then tried in DFT. A path, or another reaction altogether, may exist.", "warnings": "The optimiser's points go through the program's interface for dynamics, which can warn of a trajectory's energy whenever the search jumps to an unrelated structure. A real change of electronic state at a given structure shows against its single point, and is then listed as a doubt."}, "known_errors": ["This sort of step hasn't been checked against measurements. Where 17 of our saddles' energies from the gas were set against experiments, mostly for small molecules on silicon and metals, r²SCAN+rVV10 was off by 0.38 eV on average (70% of their mean size), and too low in 16. On the same structures the error was 0.30 eV (55%) in rev-vdW-DF2, 0.28 eV (51%) in RPBE.", "In 97 random steps of this kind, searched with one potential, a second search with twice the tries found a path more than 0.1 eV lower, or one with no barrier, in 16, where barriers averaged 0.9 eV. Three slower ones hadn't ended, and neither search can find a mechanism that wasn't among its routes.", "On our structures, mostly of non-metals, VASP's single points repeated 133 of r²SCAN+rVV10's barriers to 0.008 eV on average (1% of their mean size), and 159 reaction energies to 0.012 eV (1%). A finer k-mesh moved such values by under 0.01 eV on average (under 1%), and by 0.17 eV at most.", "Energies are electronic ones, extrapolated to no smearing, with no zero-point, thermal or entropy terms and no spin–orbit coupling. They hold for this slab and coverage, and the slab's size wasn't varied for this case."], "reacting_bonds": {"where_the_product's_search_began": "at a SiH bonded to three Si, with that group's own hydrogen", "bonds_to_form": ["H79–C82", "Ru81–Si55"], "bonds_to_break": ["Si55–H79"], "bonds_free_to_break_or_stay": ["Ru81–C82", "Ru81–C83", "Ru81–C84", "Ru81–C85", "Ru81–C86"]}, "outcome": "No path for this step was found, so the barrier is unknown. One search ended thus: “The search hadn't ended after 540 DFT calculations.” The product is the lowest that a separate search with the potential found, relaxed by DFT.", "values": [{"quantity": "barrier", "definition": "No path was found.", "eV": null}, {"quantity": "adsorption energy", "definition": "The energy of the adsorbed complex less that of the reactants apart. It's negative where the gas binds, before it reacts. Only places near the reacting sites were searched.", "eV": {"r²SCAN+rVV10": -0.56, "HSE06-D3(BJ)": -0.68, "rev-vdW-DF2": -0.53, "RPBE": 0.36}, "agreement": "The slab's 3 methods with dispersion agree on the sign, and span 0.15 eV, or 27% of r²SCAN+rVV10's value. RPBE, without dispersion, has the opposite sign to r²SCAN+rVV10."}, {"quantity": "reaction energy", "definition": "The energy of the products apart less that of the reactants apart. It's negative where the step releases energy.", "eV": {"r²SCAN+rVV10": 1.32, "HSE06-D3(BJ)": 1.34, "rev-vdW-DF2": 1.25, "RPBE": 1.7}, "agreement": "The slab's 3 methods with dispersion agree on the sign, and span 0.09 eV, or 7% of r²SCAN+rVV10's value. RPBE, without dispersion, has the same sign as r²SCAN+rVV10."}], "states": {"about": "All of these are r²SCAN+rVV10's, unless a key names another method. An atom's number is its place in the cell, and a bonded neighbour is any atom within about 1.3 times the sum of the covalent radii, which at a saddle can be a mere contact. Energies count from the surface before the step, with any arriving gas far away. Stiff vibrations are the harmonic ones above 1300 cm⁻¹, of the atoms around the reacting bonds alone. Bader's charges are left out where their basins were doubtful, and on a slab with covalent bonds between like atoms, where their signs can mislead. Löwdin's are on another scale, and are too positive by the electrons that their orbitals miss, as their mean shows. A slab's gap and edges are those of the whole thin slab at its k-points, surface states and underside included, so they aren't the material's own. Those points omit Γ, so they can overstate even the slab's gap, and serve only to compare states. Where a molecule has no bound empty level, its LUMO is a state of its box. The dipole is the whole cell's, and is positive where its positive end is on top.", "in_order": [{"state": "the surface before the step", "is": "a minimum", "lengths_Å": {"Si55–H79": 1.49}, "stiff_vibrations_per_cm": [2155, 2161], "bonded_neighbours_Å": {"Si55": "H79 1.49, Si42 2.36, Si47 2.36, Si54 2.41", "H79": "Si55 1.49"}, "loewdin_charges_e": {"Si55": 0.15, "H79": -0.04, "mean of all atoms": 0.04}, "gap_eV": {"r²SCAN+rVV10": 1.69, "HSE06-D3(BJ)": 2.12}, "band_edges_from_the_vacuum_eV": {"r²SCAN+rVV10": {"highest_filled": -5.24, "lowest_empty": -3.56}, "HSE06-D3(BJ)": {"highest_filled": -5.49, "lowest_empty": -3.37}}, "dipole_e_Å": 0.04}, {"state": "the arriving gas", "is": "a molecule of RuC₁₀H₁₀", "lengths_Å": {"Ru81–C82": 2.18, "Ru81–C83": 2.18, "Ru81–C84": 2.18, "Ru81–C85": 2.18, "Ru81–C86": 2.18}, "bonded_neighbours_Å": {"Ru81": "10 C at 2.18 to 2.18", "C82": "H87 1.08, C83 1.43, C86 1.43, Ru81 2.18", "C83": "H88 1.08, C84 1.43, C82 1.43, Ru81 2.18", "C84": "H89 1.08, C83 1.43, C85 1.43, Ru81 2.18", "C85": "H90 1.08, C86 1.43, C84 1.43, Ru81 2.18", "C86": "H91 1.08, C85 1.43, C82 1.43, Ru81 2.18"}, "loewdin_charges_e": {"Ru81": 0.64, "C82": -0.19, "C83": -0.19, "C84": -0.19, "C85": -0.19, "C86": -0.19, "mean of all atoms": 0.04}, "homo_lumo_gap_eV": {"r²SCAN+rVV10": 4.28, "HSE06-D3(BJ)": 5.16}}, {"state": "the adsorbed complex", "is": "a minimum off the path, the lowest that was found with the gas whole, which may lie at another site", "energy_eV": -0.56, "lengths_Å": {"Ru81–C82": 2.18, "Ru81–C83": 2.18, "Ru81–C84": 2.18, "Ru81–C85": 2.18, "Ru81–C86": 2.18, "Ru81–H76": 3.22, "Ru81–H79": 3.24}, "bonded_neighbours_Å": {"H76": "Si52 1.49", "H79": "Si55 1.49", "Ru81": "10 C at 2.18 to 2.18", "C82": "H87 1.08, C83 1.43, C86 1.43, Ru81 2.18", "C83": "H88 1.08, C82 1.43, C84 1.43, Ru81 2.18", "C84": "H89 1.08, C83 1.43, C85 1.43, Ru81 2.18", "C85": "H90 1.08, C86 1.43, C84 1.43, Ru81 2.18", "C86": "H91 1.08, C85 1.43, C82 1.43, Ru81 2.18"}, "loewdin_charges_e": {"H76": -0.05, "H79": -0.05, "Ru81": 0.65, "C82": -0.19, "C83": -0.19, "C84": -0.19, "C85": -0.19, "C86": -0.19, "mean of all atoms": 0.04}, "gap_eV": {"r²SCAN+rVV10": 1.5, "HSE06-D3(BJ)": 2.11}, "dipole_e_Å": 0.2}, {"state": "the surface after the step", "is": "a minimum", "lengths_Å": {"Ru81–Si55": 2.4}, "stiff_vibrations_per_cm": [2137], "bonded_neighbours_Å": {"Si55": "Si42 2.28, Si47 2.31, Si54 2.40, Ru81 2.40", "Ru81": "C92 2.15, C96 2.17, C95 2.20, C94 2.23, C93 2.24, Si50 2.37, Si55 2.40, Si42 2.46"}, "loewdin_charges_e": {"Si55": -0.05, "Ru81": 0.48, "mean of all atoms": 0.04}, "gap_eV": {"r²SCAN+rVV10": 0.72, "HSE06-D3(BJ)": 1.21}, "band_edges_from_the_vacuum_eV": {"r²SCAN+rVV10": {"highest_filled": -4.22, "lowest_empty": -3.51}, "HSE06-D3(BJ)": {"highest_filled": -4.41, "lowest_empty": -3.2}}, "dipole_e_Å": 0.48, "other_bonds_since_the_reactants": "Si42–Ru81 and Si50–Ru81 formed"}, {"state": "the leaving gas", "is": "a molecule of C₅H₆", "lengths_Å": {"H79–C82": 1.1}, "bonded_neighbours_Å": {"H79": "C82 1.10", "C82": "H79 1.10, H87 1.10, C83 1.50, C86 1.50", "C83": "H88 1.08, C84 1.35, C82 1.50", "C84": "H89 1.08, C83 1.35, C85 1.46", "C85": "H90 1.08, C86 1.35, C84 1.46", "C86": "H91 1.08, C85 1.35, C82 1.50"}, "loewdin_charges_e": {"H79": 0.23, "C82": -0.28, "C83": -0.14, "C84": -0.14, "C85": -0.14, "C86": -0.14, "mean of all atoms": 0.04}, "homo_lumo_gap_eV": {"r²SCAN+rVV10": 4.15, "HSE06-D3(BJ)": 5.0}}]}, "structures": {"about": "Positions in Å of the reacting groups and the atoms that hold them, with the vacuum along +z. The slab is periodic in its plane, so two bonded atoms may be printed a cell apart. The minima and saddles are r²SCAN+rVV10's.", "the surface before the step": "Si42 6.87 9.44 13.72; Si47 9.59 12.15 13.72; Si50 5.94 7.65 14.94; Si54 10.36 8.66 14.94; Si55 8.66 10.36 14.94; H79 8.28 10.74 16.34", "the surface after the step": "Si42 6.88 9.52 13.69; Si47 9.62 12.22 13.75; Si50 5.91 7.35 15.37; Si54 10.36 8.62 14.91; Si55 8.71 10.36 14.77; Ru81 7.04 9.29 16.13; C92 5.83 10.82 17.02; C93 7.15 11.03 17.53; C94 7.53 9.85 18.23; C95 6.43 8.94 18.21; C96 5.37 9.55 17.48; H97 5.25 11.53 16.45; H98 7.76 11.91 17.38; H99 8.50 9.68 18.68; H100 6.41 7.96 18.68; H101 4.39 9.14 17.32"}, "run_times": ["search for the step's paths with the learned potential PET-MAD and D3(BJ) (101 atoms): 4,763 s on 16 vCPUs (AMD EPYC).", "first guesses at the step's saddles with the learned potential PET-MAD and D3(BJ), 2 runs (101 atoms): 376 to 428 s each on 16 vCPUs (AMD EPYC).", "searches for saddles and their ends with a learned potential, and not DFT, 3 runs (101 atoms): 6 to 219 s each on one shared H100.", "turning groups about their bonds, with no energies: 3 s on 4 vCPUs (AMD EPYC).", "relaxations with a learned potential, and not DFT, 2 runs (90 to 101 atoms): 13 to 39 s each on one shared H100.", "checks of the proposed structures with the learned potential PET-MAD and D3(BJ), 2 runs (101 atoms): 65 to 492 s each on 8 vCPUs (AMD EPYC).", "r²SCAN+rVV10 relaxation in our DFT code, with the learned potential PET-MAD choosing the steps, 7 runs (80 to 101 atoms): 26 to 145 s each on 16 vCPUs (AMD EPYC, Intel Xeon).", "r²SCAN+rVV10 single point in our DFT code, with a search for lower electronic states, 7 runs (80 to 101 atoms): 51 to 151 s each on 16 vCPUs (AMD EPYC).", "r²SCAN+rVV10 relaxation of a molecule in our DFT code, with the learned potential PET-MAD choosing the steps, 3 runs (11 to 21 atoms): 17 to 52 s each on 8 vCPUs (AMD EPYC, Intel Xeon).", "r²SCAN+rVV10 single point of a molecule in our DFT code, with a search for lower electronic states, 3 runs (11 to 21 atoms): 32 to 51 s each on 8 vCPUs (AMD EPYC).", "r²SCAN+rVV10 search for saddles and their ends in our DFT code, with the learned potential PET-MAD choosing the steps (101 atoms): 13,830 s on 16 vCPUs (Intel Xeon).", "search for the lowest product with the learned potential PET-MAD and D3(BJ) (101 atoms): 521 s on 16 vCPUs (AMD EPYC).", "rev-vdW-DF2 single point of a molecule in our DFT code, with a search for lower electronic states, 2 runs (11 to 21 atoms): 26 to 38 s each on 8 vCPUs (AMD EPYC).", "RPBE single point of a molecule in our DFT code, with a search for lower electronic states, 2 runs (11 to 21 atoms): 15 to 23 s each on 8 vCPUs (AMD EPYC).", "HSE06-D3(BJ) single point of a molecule in our DFT code, with a search for lower electronic states (21 atoms): 10 s on one H200.", "HSE06-D3(BJ) single point of a molecule in our DFT code, with a search for lower electronic states (11 atoms): 30 s on 8 vCPUs (AMD EPYC).", "rev-vdW-DF2 single point in our DFT code, with a search for lower electronic states, 3 runs (80 to 101 atoms): 31 to 85 s each on 16 vCPUs (AMD EPYC).", "RPBE single point in our DFT code, with a search for lower electronic states, 3 runs (80 to 101 atoms): 25 to 150 s each on 16 vCPUs (AMD EPYC, Intel Xeon).", "HSE06-D3(BJ) single point in our DFT code, with a search for lower electronic states, 3 runs (80 to 101 atoms): 15 to 17 s each on one H200.", "r²SCAN+rVV10 force constants by finite differences in our DFT code, 3 runs (80 to 101 atoms): 186 to 1,188 s each on 16 vCPUs (AMD EPYC).", "r²SCAN+rVV10 force constants by finite differences in our DFT code, 2 runs (11 to 21 atoms): 299 to 530 s each on 8 vCPUs (AMD EPYC).", "ωB97M-V single point in our DFT code, with a search for lower electronic states (101 atoms): 38 s on one H200."]}